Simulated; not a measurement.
{"formula": "MgZn2F6", "space_group": "P-31m", "property": "Seebeck coefficient against doping and temperature", "of": {"carriers": "electrons"}, "method": {"name": "Boltzmann equation at a constant relaxation time, on HSE06's bands with spin–orbit coupling, as our own script fitted them to its levels and r²SCAN's", "program": "The DFT code and BoltzTraP2 26.3.1", "known_error": "In our only tests with gaps over 1 eV in r²SCAN, on three oxides and TiCoSb, whose gaps reach 2.2 eV, it fell short of all 14 measured coefficients, typically by a third."}, "notes": ["BoltzTraP2 interpolated the bands from 118 k-points that symmetry leaves distinct, and misses further points near the edges by about 1 meV.", "Each mass is that of one parabolic band with as many electrons and the same conductivity or Seebeck coefficient.", "The values without an axis are for grains of all orientations side by side.", "While one sign of carrier conducts, the coefficient depends on how the relaxation time changes with energy, and not on its length. The second set of values has scattering in proportion to the density of states, which in doped crystals missed measurements by more, nearly always falling short, and sometimes had the wrong sign.", "The highest power factor is sought among the dopings of 10¹⁷ to 10²¹ per cm³ that give the coefficient the carriers' own sign, and leave the Fermi level within 0.5 eV of the gap.", "Doping only moves the Fermi level in the static crystal's bands, which is crude at 10²¹ per cm³. Phonon drag and polarons are left out, and whether the crystal can be so doped or so heated isn't calculated.", "The remaining notes are on the crystal's structure and ground state.", "The gap of a halide in r²SCAN is typically 25 to 35% too narrow, by our tests."], "caution": "Some of these results are doubtful; see the notes after them.", "values": {"net_doping_per_cm3": [1e+18, 1e+19, 1e+20, 1e+21], "seebeck_coefficient_microvolt_per_K": {"300 K": [-405, -214, -68, null], "600 K": [-494, -299, -124, null], "900 K": [-547, -351, -166, null]}, "seebeck_coefficient_with_scattering_by_density_of_states_microvolt_per_K": {"300 K": [-357, -172, -45, null], "600 K": [-447, -253, -90, null], "900 K": [-500, -304, -126, null]}, "seebeck_coefficient_by_axis_microvolt_per_K": {"a": {"300 K": [-405, -214, -68, null], "600 K": [-494, -299, -124, null], "900 K": [-548, -351, -166, null]}, "c": {"300 K": [-405, -214, -68, null], "600 K": [-494, -298, -124, null], "900 K": [-547, -350, -166, null]}}, "conductivity_over_relaxation_time_1e18_per_ohm_m_s": {"300 K": [0.056, 0.56, 5.4, null], "600 K": [0.055, 0.55, 5.4, null], "900 K": [0.054, 0.54, 5.3, null]}, "conductivity_over_relaxation_time_by_axis_1e18_per_ohm_m_s": {"a": {"300 K": [0.058, 0.57, 5.6, null], "600 K": [0.057, 0.56, 5.5, null], "900 K": [0.056, 0.56, 5.5, null]}, "c": {"300 K": [0.052, 0.52, 5.1, null], "600 K": [0.051, 0.51, 5.0, null], "900 K": [0.05, 0.5, 4.9, null]}}, "fermi_level_above_the_conduction_band_bottom_eV": {"300 K": [-0.06, 0.01, 0.15, null], "600 K": [-0.17, -0.04, 0.14, null], "900 K": [-0.3, -0.12, 0.11, null]}, "conductivity_mass_in_electron_masses": {"300 K": [0.51, 0.51, 0.52, null], "600 K": [0.51, 0.52, 0.53, null], "900 K": [0.52, 0.52, 0.53, null]}, "seebeck_mass_in_electron_masses": {"300 K": [0.5, 0.5, 0.51, null], "600 K": [0.5, 0.5, 0.51, null], "900 K": [0.51, 0.51, 0.51, null]}, "highest_power_factor_over_relaxation_time_1e10_W_per_m_K2_s": {"300 K": 3.0, "600 K": 8.3, "900 K": 15}, "doping_at_that_power_factor_per_cm3": {"300 K": 3e+19, "600 K": 9e+19, "900 K": 2e+20}, "seebeck_coefficient_at_that_power_factor_microvolt_per_K": {"300 K": -130, "600 K": -132, "900 K": -132}, "gap_of_these_bands_eV": 7.06}, "structure": {"cell": {"a": 5.097, "c": 4.436}, "sites": [["Mg", "1a", 0, 0, 0], ["Zn", "2d", "1/3", "2/3", 0.5], ["F", "6k", 0.3277, 0, 0.2547]], "relaxed_in": "r²SCAN", "starting_structure": "a calculated one, made by putting other elements into a structure from the Materials Project or the Crystallography Open Database and relaxing it with the learned potential PET-OMat"}, "ground_state": {"method": "r²SCAN", "program": "dft", "energy_above_hull_meV_per_atom": 32, "magnetic_order": "none"}, "notes_on_the_results": {"notes": ["The bands are r²SCAN's, corrected by a fit to HSE06's own levels at 47 k-points. Near the edges the fit misses a point that is left out of it by about 4 meV, on average.", "The bands have a gap of 7.06 eV, against a gap of 5.33 eV in r²SCAN with spin–orbit coupling.", "Within 0.3 eV of their bottom, the conduction bands have minima at Γ (one valley).", "A null Seebeck coefficient at one doping is where the Fermi level would lie over 0.5 eV beyond the gap, which wasn't calculated.", "The remaining notes are on the crystal's structure and ground state.", "Another structure of this formula, one from Alexandria in space group P4_2/mnm, lies 30 meV per atom below the crystal."]}, "run_times": {"this_property": ["r²SCAN+SOC single point with band energies, 3 runs (9 atoms, 96 k-points): from 5 s (bands at 60 k-points) to 6 s (bands at 70 k-points) on 16 vCPUs (AMD EPYC), summing to 16 s.", "r²SCAN+SOC single point with band energies (9 atoms, 96 k-points, bands at 13 k-points): 6 s on 4 vCPUs (AMD EPYC).", "Gaussian-process model of a hybrid's correction to the bands, 3 runs: 1 s each on 4 vCPUs (AMD EPYC), summing to 3 s.", "HSE06+SOC single point with band energies, 2 runs (9 atoms, 4×4×4 k-mesh, light settings): 36 s (bands at 19 k-points) and 39 s (bands at 15 k-points) on 16 vCPUs (AMD EPYC).", "BoltzTraP2, band interpolation and Boltzmann transport (9 atoms, 8 bands, 118 irreducible k-points): 9 s on 4 vCPUs (AMD EPYC).", "BoltzTraP2, band interpolation and search for valleys (9 atoms, 8 bands, 118 irreducible k-points): 3 s on 4 vCPUs (AMD EPYC).", "Together these used 26 vCPU-minutes."]}}